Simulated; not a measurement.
{"formula": "La3Ni3Sb4", "space_group": "I-43d", "property": "Mössbauer parameters", "of": {"nucleus": "121Sb"}, "method": {"name": "r²SCAN", "program": "dft", "known_error": "In our tests its isomer shifts missed 16 measured ones by 0.5 mm/s on average, and its quadrupole couplings missed 83 measured ones of various elements, three of them Sb's, by 10% in the median."}, "notes": ["The parameters are for atoms at rest. Velocities are for the γ ray of 37.13 keV. The coupling is eQVzz, for the ground level's tabulated quadrupole moment Q of −543 mb (Stone, IAEA, INDC(NDS)-0833, 2021).", "The isomer shift is against InSb, from the density at the nucleus by a straight line that is fitted to the measured shifts of 16 sites. In our tests that line put InSb itself at +0.47 mm/s, and not at zero. How well it ranks similar crystals hasn't been tested.", "Spin–orbit coupling is left out, which can move the gradients at and beside Sb. In our tests it moved some heavy elements' by next to nothing, and Bi's in Bi₂Se₃ by over half."], "values": {"sites": {"Sb": {"isomer_shift_mm_per_s": 0.81, "quadrupole_coupling_mm_per_s": 2.83, "Vzz_1e21_V_per_m2": -6.45, "asymmetry": 0, "Vzz_axis": "along ⟨111⟩"}}}, "structure": {"cell": {"a": 9.771}, "sites": [["La", "12a", 0.375, 0, 0.25], ["Ni", "12b", 0.875, 0, 0.25], ["Sb", "16c", 0.0735, 0.0735, 0.0735]], "relaxed_in": "r²SCAN", "starting_structure": "a calculated one from the Alexandria database"}, "ground_state": {"method": "r²SCAN", "program": "dft", "energy_above_hull_meV_per_atom": 77, "magnetic_order": "none"}, "notes_on_the_results": {"notes": ["By Löwdin's projections, Sb's valence shell holds 1.58 s and 3.65 p electrons, of which the p orbital along the axis of Vzz holds 1.25 electrons, and the two across it 1.20 each on average. These counts move charge from anions to cations, so they compare only between sites with like neighbours, and to about 0.03 electron. In our tests an imbalance of under 0.2 electron followed the gradient poorly. In a few test crystals an s electron was worth about −19 mm/s of shift, and a p electron +1."]}, "run_times": {"this_property": ["r²SCAN single point with electric field gradients (20 atoms, 8×8×8 k-mesh): 33 s on 16 vCPUs (Intel Xeon).", "r²SCAN single point with electric field gradients (20 atoms, 6×6×6 k-mesh): 61 s on 4 vCPUs (Intel Xeon).", "r²SCAN single point (20 atoms, 6×6×6 k-mesh): 2.1 min on 4 vCPUs (Intel Xeon).", "Together these used 21 vCPU-minutes."]}}